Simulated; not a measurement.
{"formula": "Y2ScNi2", "space_group": "C2/m", "property": "magnetic moments under pressure", "method": {"name": "r²SCAN, from cells of slightly less and more volume with the shape and atoms relaxed, at 0 K", "program": "dft", "known_error": "In our tests of r²SCAN on three strongly magnetic metals, the net moment's fall with pressure was within 12% of the measured one in two of them, but three times too small in YFe₂, and in 29 crystals whose d ln m/d ln V was 1 or more, another meta-GGA found no magnetic order in half, and typically differed by a factor of two in the rest."}, "caution": "The crystal's structure or ground state is in some doubt; see the notes after the results.", "values": {"log_moment_slope_with_log_volume": 0.21, "hydrostatic_bulk_modulus_GPa": 70.1}, "structure": {"cell": {"a": 12.303, "b": 3.664, "c": 10.756, "beta": 119.57}, "sites": [["Y", "4i", 0.0409, 0, 0.1902], ["Y", "4i", 0.1613, 0, 0.5752], ["Sc", "4i", 0.2907, 0, 0.1358], ["Ni", "4i", 0.3812, 0, 0.9512], ["Ni", "4i", 0.5013, 0, 0.6214]], "relaxed_in": "r²SCAN", "starting_structure": "a calculated one from the Alexandria database"}, "ground_state": {"method": "r²SCAN", "program": "dft", "energy_above_hull_meV_per_atom": 20, "magnetic_order": "antiferromagnetic", "kind_of_order_is_decided_in_this_method": false}, "notes_on_the_results": {"notes": ["With 2% less and more volume (steps of 0.02 in ln V), and the shape and atoms relaxed, in the same magnetic order, the pressure changes by +1.46 and −1.34 GPa, which is a bulk modulus of 70.1 GPa. Each 1% of volume changes a by 0.44%, b by 0.20% and c by 0.37%, and the angles too.", "The integral of the spin density's size, which is 0.13 μB per atom, changes by −0.53% when squeezed and by +0.31% when stretched, so d ln m/d ln V is 0.21.", "The remaining notes are on the crystal's structure and ground state.", "The magnetic order is undecided, since the lowest states are too close to rank with confidence. DFT often gives a metal weak moments that the real one lacks, so this one's may not be real."]}, "run_times": {"this_property": ["r²SCAN relaxation in a fixed cell, 9 runs (10 atoms, 480 k-points, spin-polarised): from 2.2 min (4 steps) to 5.7 min (2 steps) on 16 vCPUs, summing to 36 min."]}}